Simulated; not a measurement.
{"material": "amorphous Al₂Zr₂O₇ on monolayer MoTe₂", "family": "amorphous insulators on monolayer channels", "design": {"channel": "MoTe2", "host": "Zr", "guest": "Al", "share": 0.5, "nitrogen": 0}, "what": "one periodic stack of amorphous Al₂Zr₂O₇ and monolayer MoTe₂, with two interfaces", "formula": "Al28Mo12Zr28H8O102Te24", "method": "A stack is periodic, with one perfect trigonal prismatic sheet of 12 formula units between the two faces of a film of the insulator. The film was melted and quenched alone by the learned potential PET-MAD, with every mass set to 25 u, and four hydrogens on each face, which extra anions balance (two H₂O in an oxide). Restraints kept it within 21 Å, the anions apart, and each hydrogen on an anion near its face. That potential, with D3's dispersion, laid the sheet on the film and set the stack's height. Then r²SCAN+rVV10 relaxed its atoms for up to about eight steps at Γ, and r²SCAN at one other k-point lined up the sheet and the film's middle by the potentials at their atoms. The insulator's edges are medians over 6 cells of the glass alone, which PET-MAD quenched and r²SCAN relaxed. They are from PBE0 with 1/ε∞ of exact exchange, in one snapshot of PET-MAD's zero-point and 300 K vibrations. The sheet is cut from the 2H crystal, as r²SCAN+rVV10 relaxes that. Its edges are the free sheet's in HSE06, each moved as spin–orbit coupling moves r²SCAN's. The code is our DFT code, but for the crystal, the spin–orbit shifts and the glass's ε∞, which are VASP's.", "check_against_measurements": {"summary": "This method failed its check, against 20 barriers for holes by photoemission on MoS₂ and WS₂ of one or more layers. A change of insulator was 1.31 eV off (root mean square), where 0.5 was allowed and predicting no change gives 1.28. The values were 1.0 eV off, and the worst, one each of TiO₂ and ZnO, 2.5 eV. Three changes of channel on silica were 0.95 eV off, against 0.57. Six conduction edges by internal photoemission were from 0.4 eV too low to 1.4 eV too high. These figures are from before hydrogen was tethered to the anions in the melt. The channel's gap, which the barrier for electrons subtracts, is unchecked, as are the density, the permittivity and the bonds.", "properties": {}}, "caveats": ["The barriers rest on the dipoles of the film's faces, which the potential and the assumed amount of hydrogen set, and the standard errors leave that out. The potential feels no long-range field, and nothing keeps a film unpolarised. So a stack's barriers are for the film's middle, between faces whose own can differ by 2 eV. An insulator that is grown on a sheet may meet it quite differently, and its screening of the sheet's gap isn't included.", "A stack has a gap if r²SCAN gives it over 0.3 eV at its one k-point. The others are averaged in, and the mean is unsound if they are the majority.", "By our own rule, a cell is partly crystallised if its cations' strongest Bragg peak is over half a perfect crystal's. Glassy ones have 0.15 to 0.4 of it, and some lie between.", "The hybrid's gaps of these glasses can miss those of real films by about 2 eV either way. Silica's is 9.9 eV against a measured 8.9 (Afanas'ev and Stesmans, 2000).", "The quick quench leaves defects in some films, such as molecules of water, or silicon with under four anions."], "this_stack": {"electron_barrier_ev": 1.518, "hole_barrier_ev": 3.442, "r2scan_gap_at_one_k_point_ev": 1.493}, "mean_of_all_stacks": {"electron_barrier_ev": 1.435, "hole_barrier_ev": 3.525, "percent_with_a_gap": 100.0}, "partly_crystallised": false, "strongest_bragg_peak_of_the_cations": 0.182, "closest_pair_across_without_hydrogen": {"atoms": "Te–O", "angstrom": 2.99}, "hydrogens_on_no_anion": 0, "quench_ps": 13.8, "structure_from_learned_potential": {"lattice_angstrom": [[12.271, 0.0, 0.0], [-6.135, 10.627, 0.0], [0.0, 0.0, 25.629]], "sites_fractional": [["Mo", 0.1635, 0.6792, 0.0626], ["Te", 0.8293, 0.345, 0.9928], ["Te", 0.832, 0.3502, 0.1336], ["Mo", 0.3298, 0.0118, 0.0641], ["Te", 0.9973, 0.6793, 0.9919], ["Te", 0.996, 0.6795, 0.1315], ["Mo", 0.1636, 0.1787, 0.0624], ["Te", 0.8285, 0.846, 0.993], ["Te", 0.83, 0.8477, 0.1313], ["Mo", 0.329, 0.5114, 0.0643], ["Te", 0.9977, 0.18, 0.9916], ["Te", 0.9993, 0.1799, 0.1323], ["Mo", 0.495, 0.8441, 0.0648], ["Te", 0.1635, 0.5114, 0.993], ["Te", 0.1613, 0.5119, 0.1331], ["Mo", 0.4954, 0.3451, 0.0644], ["Te", 0.1645, 0.012, 0.9925], ["Te", 0.1618, 0.0121, 0.1333], ["Mo", 0.6616, 0.6788, 0.0636], ["Te", 0.3306, 0.3466, 0.9934], ["Te", 0.3279, 0.3437, 0.134], ["Mo", 0.8327, 0.0152, 0.0622], ["Te", 0.4943, 0.6779, 0.9945], ["Te", 0.4958, 0.6774, 0.1346], ["Mo", 0.6639, 0.1836, 0.0649], ["Te", 0.3319, 0.846, 0.9935], ["Te", 0.3275, 0.8441, 0.1343], ["Mo", 0.8305, 0.5131, 0.0624], ["Te", 0.4965, 0.1792, 0.9945], ["Te", 0.4953, 0.1791, 0.1351], ["Mo", 0.9967, 0.8462, 0.062], ["Te", 0.6615, 0.511, 0.994], ["Te", 0.6644, 0.5129, 0.1333], ["Mo", 0.996, 0.3454, 0.0627], ["Te", 0.6623, 0.0154, 0.9954], ["Te", 0.6658, 0.0142, 0.1321], ["O", 0.8432, 0.598, 0.5299], ["O", 0.8656, 0.711, 0.7898], ["Zr", 0.4995, 0.7642, 0.3234], ["O", 0.8156, 0.1421, 0.325], ["O", 0.9894, 0.3654, 0.3771], ["O", 0.4632, 0.1544, 0.3285], ["Zr", 0.5999, 0.9367, 0.5356], ["Zr", 0.6767, 0.8533, 0.7288], ["O", 0.3031, 0.8762, 0.5642], ["O", 0.439, 0.9189, 0.6569], ["Zr", 0.0751, 0.3111, 0.5303], ["Zr", 0.2493, 0.3396, 0.6415], ["Al", 0.022, 0.8356, 0.7961], ["O", 0.5869, 0.44, 0.7852], ["O", 0.1014, 0.8119, 0.4296], ["Zr", 0.2249, 0.9182, 0.4965], ["Al", 0.1701, 0.7179, 0.4088], ["O", 0.8928, 0.2381, 0.2297], ["O", 0.8558, 0.5712, 0.4173], ["O", 0.3333, 0.7121, 0.2896], ["O", 0.5151, 0.7365, 0.6857], ["O", 0.3475, 0.2614, 0.6007], ["O", 0.3652, 0.9721, 0.2687], ["O", 0.8281, 0.0168, 0.7729], ["Al", 0.7129, 0.8307, 0.8657], ["O", 0.4084, 0.0003, 0.4616], ["Zr", 0.8745, 0.7196, 0.6949], ["O", 0.9425, 0.7519, 0.6251], ["O", 0.9572, 0.9062, 0.4472], ["O", 0.0453, 0.2031, 0.8199], ["O", 0.5879, 0.4513, 0.5351], ["Al", 0.0025, 0.3233, 0.8145], ["O", 0.6388, 0.1505, 0.2594], ["Al", 0.4505, 0.924, 0.416], ["Al", 0.7209, 0.0561, 0.3816], ["Al", 0.5155, 0.1526, 0.4788], ["O", 0.9153, 0.8022, 0.2399], ["O", 0.7051, 0.2512, 0.688], ["O", 0.0088, 0.3995, 0.575], ["O", 0.2366, 0.0668, 0.4537], ["O", 0.6842, 0.6745, 0.7207], ["Zr", 0.911, 0.0202, 0.4854], ["O", 0.0723, 0.2139, 0.6017], ["Zr", 0.4271, 0.3211, 0.7464], ["Al", 0.2278, 0.7078, 0.5623], ["Zr", 0.8347, 0.392, 0.3917], ["O", 0.8541, 0.3843, 0.4824], ["Zr", 0.9093, 0.06, 0.6294], ["O", 0.2541, 0.4006, 0.3708], ["O", 0.2557, 0.6711, 0.6305], ["Zr", 0.9854, 0.3463, 0.2901], ["O", 0.2578, 0.1764, 0.2819], ["O", 0.3716, 0.3505, 0.461], ["O", 0.4945, 0.7997, 0.58], ["O", 0.7538, 0.3923, 0.6029], ["Al", 0.523, 0.2912, 0.365], ["O", 0.0929, 0.1628, 0.4955], ["O", 0.202, 0.9468, 0.3333], ["Al", 0.4193, 0.7659, 0.6429], ["Al", 0.3483, 0.9722, 0.6216], ["O", 0.6845, 0.671, 0.8787], ["O", 0.2132, 0.9605, 0.6481], ["O", 0.8939, 0.4472, 0.3136], ["O", 0.4898, 0.1252, 0.6141], ["O", 0.561, 0.0288, 0.3713], ["O", 0.6354, 0.8701, 0.38], ["O", 0.2221, 0.7348, 0.4803], ["Al", 0.707, 0.6084, 0.5462], ["O", 0.0529, 0.8325, 0.7281], ["Zr", 0.2341, 0.8001, 0.2997], ["O", 0.6033, 0.7, 0.2822], ["O", 0.262, 0.373, 0.5495], ["O", 0.1494, 0.4235, 0.6608], ["Zr", 0.744, 0.0762, 0.251], ["Al", 0.1415, 0.428, 0.4009], ["Al", 0.5277, 0.3827, 0.4728], ["O", 0.4721, 0.611, 0.4951], ["O", 0.1282, 0.496, 0.2632], ["O", 0.006, 0.392, 0.8728], ["O", 0.3176, 0.3185, 0.8015], ["Al", 0.4086, 0.4487, 0.4009], ["O", 0.0803, 0.2495, 0.3035], ["O", 0.3837, 0.4328, 0.7026], ["Al", 0.7263, 0.5629, 0.3774], ["O", 0.9242, 0.967, 0.5623], ["Zr", 0.9537, 0.0834, 0.3378], ["O", 0.4514, 0.6246, 0.3951], ["O", 0.5676, 0.9243, 0.2847], ["O", 0.6572, 0.0149, 0.7187], ["Zr", 0.5302, 0.3093, 0.5983], ["O", 0.2168, 0.0372, 0.5515], ["Zr", 0.2721, 0.21, 0.5181], ["Al", 0.3151, 0.0794, 0.2966], ["O", 0.5538, 0.2727, 0.4329], ["O", 0.0969, 0.8082, 0.8463], ["O", 0.0595, 0.7118, 0.2557], ["Zr", 0.8098, 0.793, 0.3044], ["O", 0.8807, 0.2805, 0.7695], ["O", 0.4572, 0.2248, 0.5198], ["O", 0.672, 0.6417, 0.6068], ["O", 0.8275, 0.6344, 0.3163], ["O", 0.0849, 0.6789, 0.3491], ["O", 0.3487, 0.1354, 0.7309], ["O", 0.279, 0.6035, 0.5386], ["O", 0.7109, 0.9029, 0.4921], ["O", 0.8287, 0.9639, 0.2776], ["Al", 0.7855, 0.2192, 0.482], ["O", 0.0579, 0.9959, 0.788], ["O", 0.0454, 0.8145, 0.5259], ["Zr", 0.1153, 0.978, 0.3938], ["Zr", 0.1665, 0.0332, 0.7133], ["O", 0.1792, 0.2165, 0.712], ["O", 0.9136, 0.1886, 0.6851], ["O", 0.8142, 0.5438, 0.6997], ["O", 0.3219, 0.8263, 0.3771], ["Al", 0.0146, 0.3526, 0.7061], ["Al", 0.9506, 0.0372, 0.8159], ["Al", 0.2364, 0.2662, 0.3311], ["Al", 0.8106, 0.1333, 0.7406], ["Zr", 0.9165, 0.7276, 0.4692], ["Al", 0.5208, 0.0514, 0.3024], ["O", 0.0382, 0.0147, 0.6562], ["O", 0.5827, 0.5068, 0.4219], ["Zr", 0.3285, 0.6441, 0.4624], ["Zr", 0.5471, 0.5737, 0.6635], ["O", 0.5556, 0.4031, 0.6637], ["O", 0.632, 0.1244, 0.5077], ["O", 0.4123, 0.3412, 0.3543], ["O", 0.7539, 0.2054, 0.415], ["O", 0.8698, 0.941, 0.8674], ["Zr", 0.8967, 0.4765, 0.5532], ["Zr", 0.6184, 0.087, 0.6542], ["O", 0.8049, 0.8999, 0.6754], ["Al", 0.3764, 0.5374, 0.5498], ["Zr", 0.057, 0.9163, 0.5952], ["O", 0.4014, 0.5302, 0.615], ["O", 0.8866, 0.1743, 0.5086], ["O", 0.1288, 0.1423, 0.3754], ["Zr", 0.6221, 0.7326, 0.4387], ["O", 0.8617, 0.0576, 0.4086], ["O", 0.7129, 0.0416, 0.6002], ["Al", 0.177, 0.2854, 0.774], ["O", 0.1601, 0.4248, 0.4682], ["O", 0.6832, 0.4036, 0.3568], ["Al", 0.1007, 0.5222, 0.6285], ["Al", 0.803, 0.4103, 0.6719], ["O", 0.2037, 0.5923, 0.4023], ["O", 0.7408, 0.7064, 0.4899], ["O", 0.7298, 0.7135, 0.3801], ["Al", 0.9551, 0.6099, 0.3067], ["O", 0.966, 0.4523, 0.6741], ["Zr", 0.6842, 0.6192, 0.7979], ["O", 0.4811, 0.8297, 0.4614], ["O", 0.0659, 0.6185, 0.58], ["O", 0.1178, 0.3909, 0.7626], ["O", 0.9583, 0.9176, 0.3441], ["O", 0.6491, 0.7712, 0.8021], ["O", 0.6054, 0.8547, 0.8999], ["H", 0.9536, 0.8853, 0.225], ["H", 0.5803, 0.6786, 0.2459], ["H", 0.0153, 0.757, 0.2424], ["H", 0.2123, 0.5665, 0.27], ["H", 0.5927, 0.9231, 0.8909], ["H", 0.1708, 0.8776, 0.8609], ["H", 0.7119, 0.6434, 0.9086], ["H", 0.9941, 0.4636, 0.8731]]}, "structure_after_r2scan": {"lattice_angstrom": [[12.271, 0.0, 0.0], [-6.135, 10.627, 0.0], [0.0, 0.0, 25.629]], "sites_fractional": [["Mo", 0.1633, 0.6982, 0.0623], ["Te", 0.828, 0.3586, 0.9919], ["Te", 0.833, 0.3655, 0.1356], ["Mo", 0.3361, 0.0252, 0.0641], ["Te", 0.9965, 0.6926, 0.9905], ["Te", 0.9963, 0.6937, 0.1322], ["Mo", 0.1646, 0.1976, 0.0619], ["Te", 0.8276, 0.8594, 0.992], ["Te", 0.83, 0.862, 0.1324], ["Mo", 0.3337, 0.5244, 0.0644], ["Te", 0.9976, 0.1941, 0.9903], ["Te", 0.0011, 0.1935, 0.1329], ["Mo", 0.4893, 0.8525, 0.0649], ["Te", 0.163, 0.525, 0.995], ["Te", 0.1606, 0.5255, 0.1312], ["Mo", 0.4881, 0.3524, 0.0644], ["Te", 0.1656, 0.0256, 0.9942], ["Te", 0.1621, 0.0249, 0.1309], ["Mo", 0.6607, 0.6985, 0.0637], ["Te", 0.3308, 0.3609, 0.9917], ["Te", 0.3266, 0.3568, 0.1354], ["Mo", 0.8376, 0.0289, 0.0621], ["Te", 0.493, 0.6916, 0.9932], ["Te", 0.4949, 0.6907, 0.1359], ["Mo", 0.6632, 0.2042, 0.0659], ["Te", 0.332, 0.8598, 0.9921], ["Te", 0.3265, 0.8566, 0.1354], ["Mo", 0.8358, 0.5267, 0.0625], ["Te", 0.4967, 0.1934, 0.9933], ["Te", 0.4937, 0.1929, 0.1368], ["Mo", 0.9912, 0.8544, 0.0617], ["Te", 0.661, 0.5249, 0.997], ["Te", 0.6632, 0.5265, 0.1315], ["Mo", 0.9895, 0.3532, 0.0629], ["Te", 0.6614, 0.031, 0.9982], ["Te", 0.666, 0.0282, 0.1305], ["O", 0.8431, 0.5948, 0.5298], ["O", 0.8649, 0.7113, 0.7881], ["Zr", 0.5036, 0.7613, 0.3227], ["O", 0.8153, 0.1382, 0.325], ["O", 0.9876, 0.3615, 0.3779], ["O", 0.4622, 0.1489, 0.3299], ["Zr", 0.5995, 0.9335, 0.5358], ["Zr", 0.6762, 0.8502, 0.7295], ["O", 0.3036, 0.8734, 0.5638], ["O", 0.44, 0.9172, 0.6564], ["Zr", 0.0734, 0.3074, 0.5305], ["Zr", 0.2472, 0.3353, 0.6413], ["Al", 0.0224, 0.8325, 0.7938], ["O", 0.5893, 0.4385, 0.7858], ["O", 0.0992, 0.8079, 0.43], ["Zr", 0.2244, 0.9152, 0.4961], ["Al", 0.1666, 0.7131, 0.4092], ["O", 0.8907, 0.2351, 0.2299], ["O", 0.855, 0.5658, 0.4182], ["O", 0.3348, 0.7092, 0.293], ["O", 0.5151, 0.7343, 0.6851], ["O", 0.3466, 0.2586, 0.601], ["O", 0.3644, 0.9668, 0.2701], ["O", 0.8313, 0.0146, 0.7714], ["Al", 0.7171, 0.8331, 0.8659], ["O", 0.4085, 0.9983, 0.4621], ["Zr", 0.8695, 0.7197, 0.6932], ["O", 0.9411, 0.7482, 0.6238], ["O", 0.9557, 0.9023, 0.4474], ["O", 0.0479, 0.2022, 0.8178], ["O", 0.5878, 0.4497, 0.5365], ["Al", 0.0069, 0.324, 0.8129], ["O", 0.6393, 0.1476, 0.2609], ["Al", 0.4477, 0.9205, 0.416], ["Al", 0.7208, 0.0514, 0.3814], ["Al", 0.516, 0.15, 0.4797], ["O", 0.9188, 0.7999, 0.2413], ["O", 0.7035, 0.2498, 0.6879], ["O", 0.0066, 0.3957, 0.5748], ["O", 0.2351, 0.063, 0.4538], ["O", 0.6789, 0.6697, 0.722], ["Zr", 0.9101, 0.0167, 0.4851], ["O", 0.0704, 0.2083, 0.601], ["Zr", 0.434, 0.3188, 0.7454], ["Al", 0.227, 0.7047, 0.5611], ["Zr", 0.8327, 0.3871, 0.3919], ["O", 0.8508, 0.3793, 0.4827], ["Zr", 0.9075, 0.0539, 0.6288], ["O", 0.2541, 0.3972, 0.372], ["O", 0.2555, 0.6691, 0.6299], ["Zr", 0.9832, 0.3424, 0.2901], ["O", 0.2579, 0.1729, 0.2837], ["O", 0.3724, 0.3479, 0.462], ["O", 0.4934, 0.7953, 0.5795], ["O", 0.7519, 0.3901, 0.6031], ["Al", 0.5224, 0.287, 0.3655], ["O", 0.0917, 0.1588, 0.4958], ["O", 0.1991, 0.9418, 0.3332], ["Al", 0.419, 0.7636, 0.6424], ["Al", 0.3487, 0.97, 0.6211], ["O", 0.6841, 0.6723, 0.879], ["O", 0.2122, 0.9552, 0.6475], ["O", 0.8917, 0.4422, 0.3141], ["O", 0.49, 0.1228, 0.6137], ["O", 0.5592, 0.0205, 0.3708], ["O", 0.6387, 0.8665, 0.3798], ["O", 0.2202, 0.731, 0.4811], ["Al", 0.7086, 0.6061, 0.5483], ["O", 0.0493, 0.8296, 0.7254], ["Zr", 0.2324, 0.7948, 0.3001], ["O", 0.6047, 0.6936, 0.2826], ["O", 0.2601, 0.3693, 0.5499], ["O", 0.1472, 0.42, 0.6592], ["Zr", 0.7421, 0.0726, 0.2493], ["Al", 0.1402, 0.4243, 0.401], ["Al", 0.5287, 0.3805, 0.4739], ["O", 0.4706, 0.6073, 0.4949], ["O", 0.1287, 0.4945, 0.2668], ["O", 0.0103, 0.3946, 0.8703], ["O", 0.3191, 0.3134, 0.7985], ["Al", 0.409, 0.4459, 0.4018], ["O", 0.0802, 0.2476, 0.3043], ["O", 0.383, 0.4284, 0.7026], ["Al", 0.7267, 0.5591, 0.3775], ["O", 0.922, 0.9622, 0.5621], ["Zr", 0.9533, 0.081, 0.3376], ["O", 0.4528, 0.6208, 0.3953], ["O", 0.5679, 0.9204, 0.2841], ["O", 0.6589, 0.0131, 0.7181], ["Zr", 0.5298, 0.3069, 0.5993], ["O", 0.219, 0.0344, 0.5516], ["Zr", 0.271, 0.2065, 0.5182], ["Al", 0.3144, 0.0747, 0.2972], ["O", 0.5544, 0.27, 0.4337], ["O", 0.1011, 0.8025, 0.8412], ["O", 0.0596, 0.7055, 0.2559], ["Zr", 0.8108, 0.7903, 0.3041], ["O", 0.8849, 0.2795, 0.7671], ["O", 0.4583, 0.2232, 0.5204], ["O", 0.6759, 0.6367, 0.6103], ["O", 0.8269, 0.63, 0.317], ["O", 0.0819, 0.6737, 0.3497], ["O", 0.3494, 0.1338, 0.7283], ["O", 0.2779, 0.5993, 0.5382], ["O", 0.7098, 0.9007, 0.4914], ["O", 0.8268, 0.9599, 0.2782], ["Al", 0.7841, 0.2147, 0.4822], ["O", 0.0619, 0.9947, 0.7859], ["O", 0.0446, 0.8126, 0.5254], ["Zr", 0.113, 0.9736, 0.3935], ["Zr", 0.1661, 0.0306, 0.712], ["O", 0.1744, 0.2126, 0.7097], ["O", 0.9116, 0.1851, 0.6831], ["O", 0.8124, 0.544, 0.6987], ["O", 0.3161, 0.8246, 0.3788], ["Al", 0.0129, 0.3494, 0.7055], ["Al", 0.9552, 0.0361, 0.8143], ["Al", 0.2359, 0.2629, 0.3321], ["Al", 0.8124, 0.1303, 0.7398], ["Zr", 0.9141, 0.7237, 0.4693], ["Al", 0.5198, 0.0459, 0.3026], ["O", 0.0377, 0.0108, 0.655], ["O", 0.5838, 0.5042, 0.423], ["Zr", 0.3288, 0.642, 0.4621], ["Zr", 0.5436, 0.5707, 0.6647], ["O", 0.5534, 0.3968, 0.6654], ["O", 0.6314, 0.1203, 0.5087], ["O", 0.4125, 0.3377, 0.3556], ["O", 0.7506, 0.1991, 0.4154], ["O", 0.8757, 0.9376, 0.8649], ["Zr", 0.8951, 0.4722, 0.5532], ["Zr", 0.6196, 0.0857, 0.6542], ["O", 0.8055, 0.8913, 0.6759], ["Al", 0.375, 0.5331, 0.5495], ["Zr", 0.057, 0.9118, 0.5947], ["O", 0.4014, 0.5273, 0.6146], ["O", 0.8856, 0.1707, 0.5089], ["O", 0.1274, 0.1387, 0.3763], ["Zr", 0.6232, 0.7288, 0.4391], ["O", 0.8626, 0.0555, 0.4088], ["O", 0.7119, 0.0368, 0.6003], ["Al", 0.1792, 0.2837, 0.7718], ["O", 0.1583, 0.4201, 0.4683], ["O", 0.682, 0.3998, 0.3568], ["Al", 0.1, 0.5212, 0.6283], ["Al", 0.8015, 0.4097, 0.6722], ["O", 0.2023, 0.5888, 0.4029], ["O", 0.7398, 0.7044, 0.4923], ["O", 0.7334, 0.7105, 0.3818], ["Al", 0.9537, 0.6047, 0.3065], ["O", 0.9647, 0.4504, 0.6738], ["Zr", 0.6846, 0.6178, 0.7996], ["O", 0.4799, 0.8266, 0.4607], ["O", 0.0651, 0.6154, 0.5791], ["O", 0.121, 0.3897, 0.7606], ["O", 0.9572, 0.9152, 0.3448], ["O", 0.6517, 0.7721, 0.8023], ["O", 0.6165, 0.8695, 0.8982], ["H", 0.9522, 0.8799, 0.2238], ["H", 0.5821, 0.6661, 0.2468], ["H", 0.0172, 0.7527, 0.2424], ["H", 0.2148, 0.5623, 0.2727], ["H", 0.6326, 0.9544, 0.8964], ["H", 0.1729, 0.8669, 0.8591], ["H", 0.6966, 0.6373, 0.9108], ["H", 0.008, 0.4713, 0.8723]]}, "definitions": "The barrier for holes is the channel's valence edge less the insulator's, and that for electrons is the insulator's conduction edge less the channel's. By our own rule, the glass's valence edge passes over one filled level for every 20 anions, which in oxides usually puts it 0.2 to 0.7 eV under the highest, and with nitrogen can put it further. Its conduction edge passes over up to as many empty levels that are spread over fewer than ten atoms.", "run_times": ["r²SCAN and HSE06 on the channel in our DFT code, 2 runs (3 to 12 atoms): 17 to 235 s each on 16 vCPUs (AMD EPYC, Intel Xeon).", "melt, quench and vibrations of the glass with PET-MAD, 6 runs (110 atoms): 1,083 to 4,447 s each on 4 vCPUs (AMD EPYC, Intel Xeon).", "r²SCAN relaxation of the glass in our DFT code, 6 runs (110 atoms): 102 to 348 s each on 16 vCPUs (AMD EPYC, Intel Xeon).", "levels of the glass in our DFT code, once with HSE06 and twice with dielectric-dependent PBE0, 6 runs (110 atoms): 188 to 1,112 s each on 16 vCPUs (AMD EPYC, Intel Xeon).", "melt and quench of the film with PET-MAD, 16 runs (166 atoms): 1,392 to 5,990 s each on 4 vCPUs (AMD EPYC, Intel Xeon).", "relaxation of the sheet on the film with PET-MAD and D3, 16 runs (202 atoms): 452 to 1,607 s each on 4 vCPUs (AMD EPYC).", "r²SCAN+rVV10 relaxation of the stack in our DFT code, 16 runs (202 atoms): 108 to 509 s each on 16 vCPUs (AMD EPYC, Intel Xeon)."]}